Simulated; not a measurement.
{"series": "Cu–N pairs in conductors", "what_changes": "the host", "about": "These values are gathered from the members' own records, and the series may have further members that aren't given here. A pair of members is compared in the methods that have both. The methods disagree on it if two put it in opposite orders, each by more than any stated margin, and it's otherwise too close to tell if one is within that margin. Signs are counted likewise. A percentage is null where the mean size is within the margin. Agreement between methods doesn't show that they're right.", "quantities": [{"quantity": "the greatest binding energy among the forms calculated, positive where the two attract, in eV", "methods_and_checks": [{"for": ["Al, with Cu (in place of Al) and N (between the sites)"], "about": "Plane-wave PAW DFT in VASP 6.6.1, at 0 K and with no zero-point energy, in one periodic supercell of the ideal crystal. The learned potential PET-MAD proposed starts, and r²SCAN relaxed them. PBEsol and RPBE are single points on those structures, scaled to each one's own volume, and might themselves prefer others. r²SCAN is corrected to a denser k-mesh, on which the other two ran self-consistently. All three share r²SCAN's correction for elastic images. Against five measured pairs of substitutional metals in Cu and Ag, r²SCAN's mean error is 0.03 eV (29%), and it missed our mark on their differences, so close members may be out of order. It binds six measured pairs with interstitial guests in Nb and Ta 8 to 80% too weakly, which met our mark for two interstitials, and missed it for an interstitial with a substitutional guest. Compounds haven't been checked. In three tests in Al and Cu, a larger cell moved r²SCAN's values by 0.001 to 0.08 eV (2 to 60%)."}, {"for": ["Ir, with Cu (in place of Ir) and N (between the sites)", "Mo, with Cu (in place of Mo) and N (between the sites)", "Rh, with Cu (in place of Rh) and N (between the sites)", "Ru, with Cu (in place of Ru) and N (between the sites)", "RuAl, with Cu (in place of Ru) and N (between the sites)"], "about": "Plane-wave PAW DFT in VASP 6.6.1, at 0 K and with no zero-point energy, in one periodic supercell of the ideal crystal. The learned potential PET-MAD proposed starts, and r²SCAN relaxed them. PBEsol and RPBE are single points on those structures, scaled to each one's own volume, and might themselves prefer others. All three share r²SCAN's corrections for a denser k-mesh and for elastic images. Against five measured pairs of substitutional metals in Cu and Ag, r²SCAN's mean error is 0.03 eV (29%), and it missed our mark on their differences, so close members may be out of order. It binds six measured pairs with interstitial guests in Nb and Ta 8 to 80% too weakly, which met our mark for two interstitials, and missed it for an interstitial with a substitutional guest. Compounds haven't been checked. In three tests in Al and Cu, a larger cell moved r²SCAN's values by 0.001 to 0.08 eV (2 to 60%)."}], "members": [{"member": "Al, with Cu (in place of Al) and N (between the sites)", "note": "r²SCAN's are 3.38 Å apart. Its own record lists doubts.", "r²SCAN": 0.023, "PBEsol": 0.012, "RPBE": 0.006}, {"member": "Ir, with Cu (in place of Ir) and N (between the sites)", "note": "r²SCAN's are 1.83 Å apart.", "r²SCAN": 0.257, "PBEsol": 0.281, "RPBE": 0.179}, {"member": "Mo, with Cu (in place of Mo) and N (between the sites)", "note": "r²SCAN's are 1.92 Å apart. Its own record lists doubts.", "r²SCAN": 0.806, "PBEsol": 0.786, "RPBE": 0.629}, {"member": "Rh, with Cu (in place of Rh) and N (between the sites)", "note": "r²SCAN's are 3.32 Å apart.", "r²SCAN": 0.176, "PBEsol": 0.18, "RPBE": 0.167}, {"member": "Ru, with Cu (in place of Ru) and N (between the sites)", "note": "r²SCAN's are 2.02 Å apart. Its own record lists doubts.", "r²SCAN": 0.326, "PBEsol": 0.297, "RPBE": 0.266}, {"member": "RuAl, with Cu (in place of Ru) and N (between the sites)", "note": "r²SCAN's are 4.69 Å apart.", "r²SCAN": -0.07, "PBEsol": -0.067, "RPBE": -0.062}], "agreement": {"margin": 0.02, "all methods": {"on_each_member's_sign": {"agree": 5, "disagree": 0, "too_close_to_tell": 1}, "on_each_pair's_order": {"agree": 13, "disagree": 0, "too_close_to_tell": 2}}, "PBEsol against r²SCAN": {"on_each_member's_sign": {"agree": 5, "disagree": 0, "too_close_to_tell": 1}, "on_each_pair's_order": {"agree": 14, "disagree": 0, "too_close_to_tell": 1}, "mean_difference": -0.00483, "mean_absolute_difference_as_percent_of_the_mean_size": 5.5, "mean_absolute_difference_in_changes_between_members_as_percent_of_their_mean_size": 6.5}, "RPBE against r²SCAN": {"on_each_member's_sign": {"agree": 5, "disagree": 0, "too_close_to_tell": 1}, "on_each_pair's_order": {"agree": 14, "disagree": 0, "too_close_to_tell": 1}, "mean_difference": -0.0555, "mean_absolute_difference_as_percent_of_the_mean_size": 21.0, "mean_absolute_difference_in_changes_between_members_as_percent_of_their_mean_size": 21.9}}}, {"quantity": "the binding energy of the closest form calculated (r²SCAN's lowest of any within 0.15 Å of the least distance), positive where the two attract, in eV", "methods_and_checks": [{"for": ["Al, with Cu (in place of Al) and N (between the sites)"], "about": "Plane-wave PAW DFT in VASP 6.6.1, at 0 K and with no zero-point energy, in one periodic supercell of the ideal crystal. The learned potential PET-MAD proposed starts, and r²SCAN relaxed them. PBEsol and RPBE are single points on those structures, scaled to each one's own volume, and might themselves prefer others. r²SCAN is corrected to a denser k-mesh, on which the other two ran self-consistently. All three share r²SCAN's correction for elastic images. Against five measured pairs of substitutional metals in Cu and Ag, r²SCAN's mean error is 0.03 eV (29%), and it missed our mark on their differences, so close members may be out of order. It binds six measured pairs with interstitial guests in Nb and Ta 8 to 80% too weakly, which met our mark for two interstitials, and missed it for an interstitial with a substitutional guest. Compounds haven't been checked. In three tests in Al and Cu, a larger cell moved r²SCAN's values by 0.001 to 0.08 eV (2 to 60%)."}, {"for": ["Ir, with Cu (in place of Ir) and N (between the sites)", "Mo, with Cu (in place of Mo) and N (between the sites)", "Rh, with Cu (in place of Rh) and N (between the sites)", "Ru, with Cu (in place of Ru) and N (between the sites)", "RuAl, with Cu (in place of Ru) and N (between the sites)"], "about": "Plane-wave PAW DFT in VASP 6.6.1, at 0 K and with no zero-point energy, in one periodic supercell of the ideal crystal. The learned potential PET-MAD proposed starts, and r²SCAN relaxed them. PBEsol and RPBE are single points on those structures, scaled to each one's own volume, and might themselves prefer others. All three share r²SCAN's corrections for a denser k-mesh and for elastic images. Against five measured pairs of substitutional metals in Cu and Ag, r²SCAN's mean error is 0.03 eV (29%), and it missed our mark on their differences, so close members may be out of order. It binds six measured pairs with interstitial guests in Nb and Ta 8 to 80% too weakly, which met our mark for two interstitials, and missed it for an interstitial with a substitutional guest. Compounds haven't been checked. In three tests in Al and Cu, a larger cell moved r²SCAN's values by 0.001 to 0.08 eV (2 to 60%)."}], "members": [{"member": "Al, with Cu (in place of Al) and N (between the sites)", "note": "r²SCAN's are 2.00 Å apart. Its own record lists doubts.", "r²SCAN": -0.576, "PBEsol": -0.523, "RPBE": -0.564}, {"member": "Ir, with Cu (in place of Ir) and N (between the sites)", "note": "r²SCAN's are 1.83 Å apart.", "r²SCAN": 0.257, "PBEsol": 0.281, "RPBE": 0.179}, {"member": "Mo, with Cu (in place of Mo) and N (between the sites)", "note": "r²SCAN's are 1.92 Å apart. Its own record lists doubts.", "r²SCAN": 0.806, "PBEsol": 0.786, "RPBE": 0.629}, {"member": "Rh, with Cu (in place of Rh) and N (between the sites)", "note": "r²SCAN's are 2.03 Å apart.", "r²SCAN": 0.174, "PBEsol": 0.149, "RPBE": 0.126}, {"member": "Ru, with Cu (in place of Ru) and N (between the sites)", "note": "r²SCAN's are 2.02 Å apart. Its own record lists doubts.", "r²SCAN": 0.326, "PBEsol": 0.297, "RPBE": 0.266}, {"member": "RuAl, with Cu (in place of Ru) and N (between the sites)", "note": "r²SCAN's are 2.18 Å apart.", "r²SCAN": -0.243, "PBEsol": -0.253, "RPBE": -0.204}], "agreement": {"margin": 0.02, "all methods": {"on_each_member's_sign": {"agree": 6, "disagree": 0}, "on_each_pair's_order": {"agree": 14, "disagree": 0, "too_close_to_tell": 1}}, "PBEsol against r²SCAN": {"on_each_member's_sign": {"agree": 6, "disagree": 0}, "on_each_pair's_order": {"agree": 14, "disagree": 0, "too_close_to_tell": 1}, "mean_difference": -0.00117, "mean_absolute_difference_as_percent_of_the_mean_size": 6.8, "mean_absolute_difference_in_changes_between_members_as_percent_of_their_mean_size": 6.5}, "RPBE against r²SCAN": {"on_each_member's_sign": {"agree": 6, "disagree": 0}, "on_each_pair's_order": {"agree": 15, "disagree": 0}, "mean_difference": -0.052, "mean_absolute_difference_as_percent_of_the_mean_size": 17.4, "mean_absolute_difference_in_changes_between_members_as_percent_of_their_mean_size": 15.7}}}]}